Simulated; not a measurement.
{"formula": "MgTiNi2Sb2", "space_group": "I-42d", "property": "infrared spectrum", "method": {"name": "r²SCAN, from the harmonic vibrations at Γ and the Born charges", "program": "dft", "known_error": "In our tests of r²SCAN on 200 measured infrared and Raman lines of 41 crystals, half of the frequencies were within 1.6% and nine in ten within 7%, soft ones worst, but no intensity was compared with a measurement."}, "notes": ["By symmetry, the optical modes are 2A1 + 4B1, seen in Raman spectra alone; 4B2 + 10E, seen in both Raman and infrared spectra; and 3A2, seen in neither.", "Only a few kinds of bond are examined in naming a mode's motion, so it may also stretch others.", "The lines are at their harmonic, transverse frequencies. Stability away from Γ wasn't calculated. Intensities are areas, averaged over directions and for a mole of the formula as it's written. A relative one has the largest as 100, and is null where symmetry forbids the line. Brackets give the direction of the field that is absorbed. Only the main shares of the kinetic energy are given.", "The values leave out spin–orbit coupling."], "caution": "The crystal's structure or ground state is in some doubt; see the notes after the results.", "values": {"infrared_active_lines": 14, "strongest_line_cm-1": 252, "its_intensity_km_per_mol": 637, "total_intensity_km_per_mol": 1978, "highest_polar_longitudinal_frequency_cm-1": 288, "lines": [{"frequency_cm-1": 117, "symmetry": "E (⊥ c)", "relative_intensity": 0, "raman_active": true, "kinetic_energy": "Sb 84%"}, {"frequency_cm-1": 121, "symmetry": "B1", "relative_intensity": null, "raman_active": true, "kinetic_energy": "Sb 73%"}, {"frequency_cm-1": 123, "symmetry": "E (⊥ c)", "relative_intensity": 0, "raman_active": true, "kinetic_energy": "Sb 74%"}, {"frequency_cm-1": 127, "symmetry": "E (⊥ c)", "relative_intensity": 0, "raman_active": true, "kinetic_energy": "Sb 80%"}, {"frequency_cm-1": 141, "symmetry": "A2", "relative_intensity": null, "raman_active": false, "kinetic_energy": "Sb 83%, Ni 17%"}, {"frequency_cm-1": 141, "symmetry": "A1", "relative_intensity": null, "raman_active": true, "kinetic_energy": "Sb 85%, Ni 15%"}, {"frequency_cm-1": 175, "symmetry": "E (⊥ c)", "relative_intensity": 16, "raman_active": true, "kinetic_energy": "Ni 75%", "motion": "stretches Ni–Sb"}, {"frequency_cm-1": 182, "symmetry": "B2 (∥ c)", "relative_intensity": 33, "raman_active": true, "kinetic_energy": "Ni 79%", "motion": "stretches Ni–Sb"}, {"frequency_cm-1": 194, "symmetry": "E (⊥ c)", "relative_intensity": 5, "raman_active": true, "kinetic_energy": "Ni 68%", "motion": "stretches Ni–Sb"}, {"frequency_cm-1": 207, "symmetry": "A2", "relative_intensity": null, "raman_active": false, "kinetic_energy": "Ni 91%", "motion": "stretches Ni–Sb"}, {"frequency_cm-1": 209, "symmetry": "B1", "relative_intensity": null, "raman_active": true, "kinetic_energy": "Ni 73%, Ti 23%", "motion": "stretches Ni–Sb"}, {"frequency_cm-1": 220, "symmetry": "B2 (∥ c)", "relative_intensity": 1, "raman_active": true, "kinetic_energy": "Ti 42%, Ni 35%, Sb 23%", "motion": "stretches Ni–Sb"}, {"frequency_cm-1": 222, "symmetry": "E (⊥ c)", "relative_intensity": 17, "raman_active": true, "kinetic_energy": "Ni 45%, Sb 35%", "motion": "stretches Ni–Sb"}, {"frequency_cm-1": 229, "symmetry": "A1", "relative_intensity": null, "raman_active": true, "kinetic_energy": "Ni 85%, Sb 15%", "motion": "stretches Ni–Sb"}, {"frequency_cm-1": 242, "symmetry": "A2", "relative_intensity": null, "raman_active": false, "kinetic_energy": "Ni 92%", "motion": "stretches Ni–Sb"}, {"frequency_cm-1": 243, "symmetry": "B1", "relative_intensity": null, "raman_active": true, "kinetic_energy": "Ti 58%, Ni 20%, Mg 16%"}, {"frequency_cm-1": 247, "symmetry": "B2 (∥ c)", "relative_intensity": 15, "raman_active": true, "kinetic_energy": "Ti 37%, Ni 36%, Mg 20%"}, {"frequency_cm-1": 252, "symmetry": "E (⊥ c)", "relative_intensity": 100, "raman_active": true, "kinetic_energy": "Ti 66%, Ni 20%"}, {"frequency_cm-1": 263, "symmetry": "E (⊥ c)", "relative_intensity": 46, "raman_active": true, "kinetic_energy": "Ti 41%, Mg 28%, Ni 17%"}, {"frequency_cm-1": 268, "symmetry": "B2 (∥ c)", "relative_intensity": 54, "raman_active": true, "kinetic_energy": "Mg 70%, Ni 24%"}, {"frequency_cm-1": 271, "symmetry": "E (⊥ c)", "relative_intensity": 6, "raman_active": true, "kinetic_energy": "Mg 48%, Ti 30%, Sb 19%"}, {"frequency_cm-1": 278, "symmetry": "B1", "relative_intensity": null, "raman_active": true, "kinetic_energy": "Mg 71%, Sb 18%"}, {"frequency_cm-1": 279, "symmetry": "E (⊥ c)", "relative_intensity": 17, "raman_active": true, "kinetic_energy": "Mg 61%, Ni 21%, Sb 16%"}]}, "structure": {"cell": {"a": 5.952, "c": 11.931}, "sites": [["Mg", "4a", 0, 0, 0], ["Ti", "4b", 0, 0, 0.5], ["Ni", "8d", 0.2689, 0.25, 0.125], ["Sb", "8c", 0, 0, 0.2468]], "relaxed_in": "r²SCAN", "starting_structure": "a calculated one from the Open Quantum Materials Database"}, "ground_state": {"method": "r²SCAN", "program": "dft", "energy_above_hull_meV_per_atom": 0, "magnetic_order": "none"}, "notes_on_the_results": {"notes": ["The Born charges, as means over directions and each element's atoms, are 2.20 for Mg, 1.99 for Ti, −3.26 for Ni and 1.17 for Sb.", "The remaining notes are on the crystal's structure and ground state.", "Without spin–orbit coupling, a narrow gap in r²SCAN of a compound of Sb, Te, Hg or Tl can be too wide as well as too narrow."]}, "run_times": {"this_property": ["r²SCAN DFPT Γ-point phonons, permittivity and Born charges with their ground state (12 atoms, 200 k-points, further k-points of its own for the field's response): 2.0 min on 16 vCPUs (AMD EPYC)."]}}